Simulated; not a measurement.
{"material": "BiScO₃/KTaO₃ on KTaO₃(001)", "family": "junctions of perovskite oxides", "design": {"substrate": "KTaO3", "face": "001", "first": "BiScO3", "second": "KTaO3"}, "junction": "BiScO₃/KTaO₃ on KTaO₃(001)", "structure": "perovskite", "substrate": "KTaO₃", "face": "(001)", "method": {"program": "dft", "version": "0.2.0 for most permittivities and relaxations of superlattices", "settings": "PAW at 520 eV. Each layer is relaxed in r²SCAN as a strained bulk crystal. Its band edges are those of a dielectric-dependent hybrid, which is PBE0 with its share of exact exchange set once to the inverse of the layer's electronic permittivity in r²SCAN. r²SCAN adds the shifts from a finer k-mesh and from spin–orbit coupling. The potentials at the atoms of an r²SCAN superlattice line up the two layers, whose middles are held while the interfaces relax, and the barriers are the mean of its two interfaces'."}, "check_against_measurements": {"summary": "The barrier for holes was compared with five measured junctions (Schafranek et al., 2011; Treske et al., 2015; Baniecki et al., 2017; Kim et al., 2019; Hoffmann et al., 2026), which are too few for a verdict. Two of the five are photoemission values that their authors think 0.3 and 0.4 eV too small, and two more junctions were left out since laboratories disagree. Its mean error was 0.58 eV in a value, more than the measured values' mean size of 0.34 eV, and 0.43 eV in a change between two junctions, which beats predicting no change (0.73 eV) only through one of the five. Two barriers calculated as 1.1 eV were measured as 0.16 and 0.30 eV, and one calculated as −0.54 eV as 0.15 eV. HSE06, which hadn't been chosen beforehand, did better on the same five, with 0.37 eV in a value and 0.16 eV in a change. The barrier for electrons did worse than predicting no change, with a mean error of 1.2 eV on six junctions, whose values were derived from valence offsets and gaps, or from tunnelling fits that their authors call underestimates (Kim et al., 2017 and 2019; Cho et al., 2021). Alloys and the gaps are unchecked.", "properties": {"barrier for holes": {"bar": "missed, with too few cases, an error in a change of 0.43 eV, against a bar of 0.35 and 0.73 for predicting no change, and an error in a value of 0.58 eV, against a bar of 0.17", "least_change_taken_as_resolved": "0.75 eV"}}, "failed": {"barrier for electrons": "an error in a change of 0.83 eV, against a bar of 0.13 and 0.27 for predicting no change"}}, "warnings": "An alloy is one small ordered cell, the interfaces are undoped, and the atoms don't vibrate. Whether a layer could be grown, or would relax its strain, separate or take another structure, is untested. Each bulk layer keeps a centre of inversion, so a ferroelectric is calculated unpolarised. The superlattice's free planes can polarise. In five junctions with a titanate, barring their moves in the plane changed the r²SCAN line-up by up to 0.05 eV. Relaxed in the DFT code's r²SCAN, eleven alloys' lattice constants lay from 0.1% below to 0.8% above the interpolated ones, so an alloy's strains can be out by that much. Two B cations in equal amounts are in rock-salt order, whose gap may be far from a random alloy's. The layers share an AO plane at one interface and a BO₂ plane at the other, and the barriers are the mean of the two. Those planes leave no charge even where the cations' valences differ, so any electron gas is left out.", "definitions": "The barrier for electrons is the second layer's conduction edge less the first's, and that for holes is the first's valence edge less the second's. Of the four methods, the last is the result, and the only one that the check against measurements speaks of. The substrate only sets the lattice in the plane. Strain is positive under tension, against a lattice that in an alloy is interpolated linearly between calculated ones.", "barriers_from_the_first_layer_into_the_second_eV": {"r²SCAN": {"electrons": -1.146, "holes": 0.494}, "HSE06": {"electrons": -1.09, "holes": 0.753}, "dielectric-dependent hybrid": {"electrons": -0.961, "holes": 0.866}, "that hybrid with spin–orbit coupling": {"electrons": -0.587, "holes": 0.837}}, "calculated_alignment": "staggered (type II)", "layers": [{"material": "BiScO₃", "is_an_ordered_model_of_an_alloy": false, "strains_along_the_cell_vectors_in_the_plane_percent": [-0.95, -0.95], "principal_strains_in_the_plane_percent": [-0.95, -0.95], "strain_along_the_growth_percent": 0.68, "mean_bonds_A": {"Sc–O": 2.112}, "mean_B_O_B_angles_degrees": {"in the plane": 143.4, "across the plane": 143.9}, "electronic_permittivity_r2scan": 6.05, "share_of_exact_exchange": 0.165, "orbitals_of_the_edges_r2scan": {"valence": {"O 2p": 0.784, "Sc 4s": 0.006, "Sc 3d": 0.022, "Bi 6s": 0.16, "Bi 6p": 0.022}, "conduction": {"O 2s": 0.132, "O 2p": 0.114, "Sc 3s": 0.006, "Sc 4s": 0.012, "Sc 3d": 0.218, "Bi 6p": 0.517}}, "gap_eV": {"r²SCAN": 3.278, "HSE06": 3.916, "dielectric-dependent hybrid": 4.018, "that hybrid with spin–orbit coupling": 3.525}, "structure_before_relaxing_A": {"symbols": ["O", "O", "O", "O", "O", "O", "O", "O", "O", "O", "O", "O", "Sc", "Sc", "Sc", "Sc", "Bi", "Bi", "Bi", "Bi"], "cell": [[5.643, 0.0, 0.0], [0.0, 5.643, 0.0], [0.0, 0.0, 8.103172]], "positions": [[1.269675, 1.551825, -0.202574], [4.091175, 1.269675, 0.202574], [1.551825, 4.373325, -0.202574], [4.373325, 4.091175, 0.202574], [0.282158, 0.0, 2.025793], [2.539342, 2.8215, 2.025793], [1.269675, 1.551825, 4.25416], [4.091175, 1.269675, 3.849012], [1.551825, 4.373325, 4.25416], [4.373325, 4.091175, 3.849012], [-0.282158, 0.0, 6.077379], [3.103658, 2.8215, 6.077379], [0.0, 0.0, 0.0], [2.8215, 2.8215, 0.0], [0.0, 0.0, 4.051586], [2.8215, 2.8215, 4.051586], [2.8215, 0.0, 2.025793], [0.0, 2.8215, 2.025793], [2.8215, 0.0, 6.077379], [0.0, 2.8215, 6.077379]]}, "structure_after_relaxing_A": {"symbols": ["O", "O", "O", "O", "O", "O", "O", "O", "O", "O", "O", "O", "Sc", "Sc", "Sc", "Sc", "Bi", "Bi", "Bi", "Bi"], "cell": [[5.643, 0.0, 0.0], [0.0, 5.643, 0.0], [0.0, 0.0, 8.112075]], "positions": [[1.060788, 1.740361, 7.659018], [3.882288, 1.081139, 0.453057], [1.760712, 4.561861, 7.659018], [4.582212, 3.902639, 0.453057], [0.638823, 0.16853, 2.028019], [2.182677, 2.99003, 2.028019], [1.060788, 1.740361, 4.509095], [3.882288, 1.081139, 3.60298], [1.760712, 4.561861, 4.509095], [4.582212, 3.902639, 3.60298], [5.004177, -0.16853, 6.084056], [3.460323, 2.65297, 6.084056], [0.0, 0.0, -0.0], [2.8215, 2.8215, -0.0], [-0.0, 0.0, 4.056038], [2.8215, 2.8215, 4.056038], [2.870314, -0.202668, 2.028019], [-0.048814, 2.618832, 2.028019], [2.772686, 0.202668, 6.084056], [0.048814, 3.024168, 6.084056]]}}, {"material": "KTaO₃", "is_an_ordered_model_of_an_alloy": false, "strains_along_the_cell_vectors_in_the_plane_percent": [0.0, 0.0], "principal_strains_in_the_plane_percent": [0.0, 0.0], "strain_along_the_growth_percent": -0.0, "mean_bonds_A": {"Ta–O": 1.995}, "mean_B_O_B_angles_degrees": {"in the plane": 180.0, "across the plane": 180.0}, "electronic_permittivity_r2scan": 4.91, "share_of_exact_exchange": 0.204, "orbitals_of_the_edges_r2scan": {"valence": {"O 2p": 1.0}, "conduction": {"Ta 5d": 1.0}}, "gap_eV": {"r²SCAN": 2.626, "HSE06": 3.579, "dielectric-dependent hybrid": 3.922, "that hybrid with spin–orbit coupling": 3.775}, "structure_before_relaxing_A": {"symbols": ["O", "O", "O", "O", "O", "O", "O", "O", "O", "O", "O", "O", "Ta", "Ta", "Ta", "Ta", "K", "K", "K", "K"], "cell": [[5.643, 0.0, 0.0], [0.0, 5.643, 0.0], [0.0, 0.0, 7.98]], "positions": [[1.269675, 1.551825, -0.19951], [4.091175, 1.269675, 0.19951], [1.551825, 4.373325, -0.19951], [4.373325, 4.091175, 0.19951], [0.282136, 0.0, 1.995], [2.539364, 2.8215, 1.995], [1.269675, 1.551825, 4.18951], [4.091175, 1.269675, 3.79049], [1.551825, 4.373325, 4.18951], [4.373325, 4.091175, 3.79049], [-0.282136, 0.0, 5.985], [3.103636, 2.8215, 5.985], [0.0, 0.0, 0.0], [2.8215, 2.8215, 0.0], [0.0, 0.0, 3.99], [2.8215, 2.8215, 3.99], [2.8215, 0.0, 1.995], [0.0, 2.8215, 1.995], [2.8215, 0.0, 5.985], [0.0, 2.8215, 5.985]]}, "structure_after_relaxing_A": {"symbols": ["O", "O", "O", "O", "O", "O", "O", "O", "O", "O", "O", "O", "Ta", "Ta", "Ta", "Ta", "K", "K", "K", "K"], "cell": [[5.643, 0.0, 0.0], [0.0, 5.643, 0.0], [0.0, 0.0, 7.979833]], "positions": [[1.410542, 1.410984, 7.979311], [4.232042, 1.410516, 0.000522], [1.410958, 4.232484, 7.979311], [4.232458, 4.232016, 0.000522], [0.000791, -5.2e-05, 1.994958], [2.820709, 2.821448, 1.994958], [1.410542, 1.410984, 3.990439], [4.232042, 1.410516, 3.989395], [1.410958, 4.232484, 3.990439], [4.232458, 4.232016, 3.989395], [5.642209, 5.2e-05, 5.984875], [2.822291, 2.821552, 5.984875], [0.0, -0.0, 0.0], [2.8215, 2.8215, 0.0], [0.0, -0.0, 3.989917], [2.8215, 2.8215, 3.989917], [2.821659, -0.000217, 1.994958], [-0.000159, 2.821283, 1.994958], [2.821341, 0.000217, 5.984875], [0.000159, 2.821717, 5.984875]]}}], "superlattice": {"thicknesses_A": {"BiScO₃": 22.3, "KTaO₃": 25.9}, "atoms_held": [1, 3, 6, 8, 11, 14, 17, 20, 23, 26, 29, 31, 34, 36, 39, 42, 45, 48, 51, 53, 56, 59, 63, 66, 70, 73, 76, 79, 82, 85, 89, 92, 95, 98, 102, 105, 108, 111, 115, 118], "structure_before_relaxing_A": {"symbols": ["O", "O", "O", "O", "O", "O", "O", "O", "O", "O", "O", "O", "O", "O", "O", "O", "O", "O", "O", "O", "O", "O", "O", "O", "O", "O", "O", "O", "O", "O", "O", "O", "O", "Sc", "Sc", "Sc", "Sc", "Sc", "Sc", "Sc", "Sc", "Sc", "Sc", "Sc", "Bi", "Bi", "Bi", "Bi", "Bi", "Bi", "Bi", "Bi", "Bi", "Bi", "Bi", "O", "O", "O", "O", "O", "O", "O", "O", "O", "O", "O", "O", "O", "O", "O", "O", "O", "O", "O", "O", "O", "O", "O", "O", "O", "O", "O", "O", "O", "O", "O", "O", "O", "O", "O", "O", "O", "O", "O", "Ta", "Ta", "Ta", "Ta", "Ta", "Ta", "Ta", "Ta", "Ta", "Ta", "Ta", "Ta", "Ta", "K", "K", "K", "K", "K", "K", "K", "K", "K", "K", "K", "K", "K"], "cell": [[5.643, 0.0, 0.0], [0.0, 5.643, 0.0], [0.0, 0.0, 48.242664]], "positions": [[1.060788, 1.740361, 47.789606], [1.060788, 1.740361, 7.659018], [1.060788, 1.740361, 15.771093], [3.882288, 1.081139, 8.565132], [3.882288, 1.081139, 16.677207], [1.760712, 4.561861, 47.789606], [1.760712, 4.561861, 7.659018], [1.760712, 4.561861, 15.771093], [4.582212, 3.902639, 8.565132], [4.582212, 3.902639, 16.677207], [0.638823, 0.16853, 2.028019], [0.638823, 0.16853, 10.140094], [0.638823, 0.16853, 18.252169], [2.182677, 2.99003, 2.028019], [2.182677, 2.99003, 10.140094], [2.182677, 2.99003, 18.252169], [1.060788, 1.740361, 4.509095], [1.060788, 1.740361, 12.62117], [1.060788, 1.740361, 20.733245], [3.882288, 1.081139, 3.60298], [3.882288, 1.081139, 11.715055], [3.882288, 1.081139, 19.82713], [1.760712, 4.561861, 4.509095], [1.760712, 4.561861, 12.62117], [1.760712, 4.561861, 20.733245], [4.582212, 3.902639, 3.60298], [4.582212, 3.902639, 11.715055], [4.582212, 3.902639, 19.82713], [5.004177, 5.47447, 6.084056], [5.004177, 5.47447, 14.196131], [3.460323, 2.65297, 6.084056], [3.460323, 2.65297, 14.196131], [3.460323, 2.65297, 22.308206], [-0.0, -0.0, -0.0], [-0.0, -0.0, 8.112075], [-0.0, -0.0, 16.22415], [2.8215, 2.8215, 8.112075], [2.8215, 2.8215, 16.22415], [-0.0, -0.0, 4.056038], [-0.0, -0.0, 12.168113], [-0.0, -0.0, 20.280188], [2.8215, 2.8215, 4.056038], [2.8215, 2.8215, 12.168113], [2.8215, 2.8215, 20.280188], [2.870314, 5.440332, 2.028019], [2.870314, 5.440332, 10.140094], [2.870314, 5.440332, 18.252169], [5.594186, 2.618832, 2.028019], [5.594186, 2.618832, 10.140094], [5.594186, 2.618832, 18.252169], [2.772686, 0.202668, 6.084056], [2.772686, 0.202668, 14.196131], [0.048814, 3.024168, 6.084056], [0.048814, 3.024168, 14.196131], [0.048814, 3.024168, 22.308206], [1.410542, 1.410984, 24.302642], [1.410542, 1.410984, 32.282475], [1.410542, 1.410984, 40.262308], [4.232042, 1.410516, 24.303686], [4.232042, 1.410516, 32.283519], [4.232042, 1.410516, 40.263352], [4.232042, 1.410516, 0.000522], [1.410958, 4.232484, 24.302642], [1.410958, 4.232484, 32.282475], [1.410958, 4.232484, 40.262308], [4.232458, 4.232016, 24.303686], [4.232458, 4.232016, 32.283519], [4.232458, 4.232016, 40.263352], [4.232458, 4.232016, 0.000522], [0.000791, 5.642948, 26.298122], [0.000791, 5.642948, 34.277955], [0.000791, 5.642948, 42.257788], [2.820709, 2.821448, 26.298122], [2.820709, 2.821448, 34.277955], [2.820709, 2.821448, 42.257788], [1.410542, 1.410984, 28.293603], [1.410542, 1.410984, 36.273436], [1.410542, 1.410984, 44.253269], [4.232042, 1.410516, 28.292559], [4.232042, 1.410516, 36.272392], [4.232042, 1.410516, 44.252225], [1.410958, 4.232484, 28.293603], [1.410958, 4.232484, 36.273436], [1.410958, 4.232484, 44.253269], [4.232458, 4.232016, 28.292559], [4.232458, 4.232016, 36.272392], [4.232458, 4.232016, 44.252225], [5.642209, 5.2e-05, 22.308206], [5.642209, 5.2e-05, 30.288039], [5.642209, 5.2e-05, 38.267872], [5.642209, 5.2e-05, 46.247705], [2.822291, 2.821552, 30.288039], [2.822291, 2.821552, 38.267872], [2.822291, 2.821552, 46.247705], [-0.0, -0.0, 24.303164], [-0.0, -0.0, 32.282997], [-0.0, -0.0, 40.26283], [2.8215, 2.8215, 24.303164], [2.8215, 2.8215, 32.282997], [2.8215, 2.8215, 40.26283], [2.8215, 2.8215, -0.0], [-0.0, -0.0, 28.293081], [-0.0, -0.0, 36.272914], [-0.0, -0.0, 44.252747], [2.8215, 2.8215, 28.293081], [2.8215, 2.8215, 36.272914], [2.8215, 2.8215, 44.252747], [2.821659, 5.642783, 26.298122], [2.821659, 5.642783, 34.277955], [2.821659, 5.642783, 42.257788], [5.642841, 2.821283, 26.298122], [5.642841, 2.821283, 34.277955], [5.642841, 2.821283, 42.257788], [2.821341, 0.000217, 22.308206], [2.821341, 0.000217, 30.288039], [2.821341, 0.000217, 38.267872], [2.821341, 0.000217, 46.247705], [0.000159, 2.821717, 30.288039], [0.000159, 2.821717, 38.267872], [0.000159, 2.821717, 46.247705]]}, "structure_after_relaxing_A": {"symbols": ["O", "O", "O", "O", "O", "O", "O", "O", "O", "O", "O", "O", "O", "O", "O", "O", "O", "O", "O", "O", "O", "O", "O", "O", "O", "O", "O", "O", "O", "O", "O", "O", "O", "Sc", "Sc", "Sc", "Sc", "Sc", "Sc", "Sc", "Sc", "Sc", "Sc", "Sc", "Bi", "Bi", "Bi", "Bi", "Bi", "Bi", "Bi", "Bi", "Bi", "Bi", "Bi", "O", "O", "O", "O", "O", "O", "O", "O", "O", "O", "O", "O", "O", "O", "O", "O", "O", "O", "O", "O", "O", "O", "O", "O", "O", "O", "O", "O", "O", "O", "O", "O", "O", "O", "O", "O", "O", "O", "O", "Ta", "Ta", "Ta", "Ta", "Ta", "Ta", "Ta", "Ta", "Ta", "Ta", "Ta", "Ta", "Ta", "K", "K", "K", "K", "K", "K", "K", "K", "K", "K", "K", "K", "K"], "cell": [[5.643, 0.0, 0.0], [0.0, 5.643, 0.0], [0.0, 0.0, 48.242664]], "positions": [[1.250538, 1.672815, 48.187823], [1.060788, 1.740361, 7.659018], [1.0379, 1.759177, 15.778727], [3.882288, 1.081139, 8.565132], [3.848548, 1.055817, 16.62986], [1.766021, 4.489391, 48.221984], [1.760712, 4.561861, 7.659018], [1.754537, 4.569605, 15.77901], [4.582212, 3.902639, 8.565132], [4.533123, 3.949221, 16.685055], [0.553842, 0.139921, 2.082911], [0.638823, 0.16853, 10.140094], [0.624561, 0.224722, 18.207552], [2.366487, 3.031222, 2.057414], [2.182677, 2.99003, 10.140094], [2.257974, 2.93045, 18.211871], [1.116347, 1.732199, 4.535783], [1.060788, 1.740361, 12.62117], [1.006578, 1.762537, 20.408495], [4.044805, 1.205955, 3.54031], [3.882288, 1.081139, 11.715055], [3.910876, 1.04908, 19.763152], [1.838472, 4.61152, 4.438923], [1.760712, 4.561861, 12.62117], [1.55805, 4.357675, 20.582591], [4.613992, 3.896627, 3.69452], [4.582212, 3.902639, 11.715055], [4.578389, 3.852028, 20.067022], [5.004723, 5.484511, 6.101764], [5.004177, 5.47447, 14.196131], [3.473701, 2.645362, 6.110526], [3.460323, 2.65297, 14.196131], [2.707862, 2.755352, 22.375272], [0.020971, -0.043411, 0.010237], [0.0, 0.0, 8.112075], [-0.017632, -0.012673, 16.19715], [2.8215, 2.8215, 8.112075], [2.852155, 2.832814, 16.205052], [-0.012239, -0.003457, 4.079205], [0.0, 0.0, 12.168113], [0.002815, -0.003321, 20.257971], [2.856985, 2.811089, 4.08581], [2.8215, 2.8215, 12.168113], [2.878084, 2.755871, 20.217173], [2.715391, 5.317939, 2.002416], [2.870314, 5.440332, 10.140094], [2.888535, 5.443211, 18.166498], [5.456469, 2.532344, 2.076577], [5.594186, 2.618832, 10.140094], [5.723771, 2.542753, 18.316368], [2.762028, 0.201867, 6.104779], [2.772686, 0.202668, 14.196131], [0.041463, 3.014233, 6.06962], [0.048814, 3.024168, 14.196131], [0.431581, 3.138528, 22.007879], [1.379407, 1.412791, 24.333188], [1.410542, 1.410984, 32.282475], [1.414709, 1.4176, 40.251974], [4.206412, 1.413291, 24.364525], [4.232042, 1.410516, 32.283519], [4.229987, 1.416286, 40.263799], [4.031552, 1.31571, 0.424649], [1.367947, 4.217002, 24.267377], [1.410958, 4.232484, 32.282475], [1.416922, 4.232396, 40.252816], [4.19775, 4.236405, 24.358973], [4.232458, 4.232016, 32.283519], [4.230783, 4.230697, 40.264473], [4.411983, 3.983011, 0.444302], [-0.002418, 5.626535, 26.326194], [0.000791, 5.642948, 34.277955], [0.021809, 5.646003, 42.238348], [2.775902, 2.828703, 26.324056], [2.820709, 2.821448, 34.277955], [2.803876, 2.822027, 42.25606], [1.406399, 1.408621, 28.315779], [1.410542, 1.410984, 36.273436], [1.423237, 1.420783, 44.281961], [4.226714, 1.413188, 28.298141], [4.232042, 1.410516, 36.272392], [4.235598, 1.424517, 44.2136], [1.406551, 4.232007, 28.320762], [1.410958, 4.232484, 36.273436], [1.424029, 4.228024, 44.27536], [4.224584, 4.229368, 28.308582], [4.232458, 4.232016, 36.272392], [4.229314, 4.232125, 44.202158], [5.530314, -0.055119, 22.375395], [5.633894, 0.000859, 30.297786], [5.642209, 5.2e-05, 38.267872], [5.554166, -0.020322, 46.195314], [2.819902, 2.818895, 30.298032], [2.822291, 2.821552, 38.267872], [2.947922, 2.826972, 46.285941], [0.040838, 0.063471, 24.314594], [0.0, 0.0, 32.282997], [0.004472, 0.002984, 40.278856], [2.903716, 2.855884, 24.350464], [2.8215, 2.8215, 32.282997], [2.823383, 2.824344, 40.235806], [2.754218, 2.792721, -0.040448], [-0.019207, 0.018321, 28.30248], [0.0, 0.0, 36.272914], [0.00517, 0.025791, 44.289813], [2.800396, 2.840851, 28.317788], [2.8215, 2.8215, 36.272914], [2.839671, 2.848516, 44.195381], [2.815168, 5.657137, 26.33374], [2.821659, 5.642783, 34.277955], [2.825383, 5.653353, 42.244081], [5.653542, 2.843971, 26.327362], [5.642841, 2.821283, 34.277955], [5.650913, 2.830228, 42.244502], [2.87623, 0.060694, 22.331371], [2.814307, 0.005088, 30.299764], [2.821341, 0.000217, 38.267872], [2.827883, 0.03538, 46.191163], [-0.008028, 2.826118, 30.299454], [0.000159, 2.821717, 38.267872], [-0.001209, 2.847805, 46.209366]]}}, "run_times": ["r²SCAN relaxation of a strained layer in the DFT code, 4 runs (20 atoms): 20 to 75 s each on 16 vCPUs (AMD EPYC, Intel Xeon).", "r²SCAN bands and permittivity of a strained layer in the DFT code, 2 runs (20 atoms): 50 to 164 s each on 16 vCPUs (AMD EPYC, Intel Xeon).", "r²SCAN, HSE06, dielectric-dependent hybrid and spin–orbit levels of a strained layer in the DFT code, 2 runs (20 atoms): 105 to 223 s each on 16 vCPUs (AMD EPYC, Intel Xeon).", "r²SCAN relaxation of the superlattice (120 atoms): 487 s on 16 vCPUs (AMD EPYC)."]}